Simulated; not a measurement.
{"formula": "C11H21O2P", "space_group": "P-1", "property": "orbital make-up of the electronic states", "method": {"name": "r²SCAN+rVV10, with Löwdin's projections of the states", "program": "our DFT code", "known_error": "In our tests on 61 crystals, our DFT code and VASP agreed within 0.05 eV on a centre and 1 point on a share nine times in ten, but another choice of orbitals often changes a share by 10 to 60% of itself, and typically moves a centre by 0.1 eV, or by 0.3 for an early metal's d and 0.7 for a metal's p."}, "notes": ["Our DFT code projects the states on free atoms' orbitals, made orthogonal by Löwdin's method, and our own script averages over energy, so counts and shares are approximate.", "A shell's centre is the mean energy of the middle 80% of its filled states, over all its element's atoms, and its marks are the means around their 10% and 90% points. Its count includes its share of the bonds, so a formally empty shell has one too.", "What a shell has below the lowest energy that is counted, as in the 2s bands of N, O and F, is left out, so its count can be short.", "Energies are from the valence-band top, and states are counted down to −12 eV. A shell may have gaps between its marks, so its centre is a mean and needn't be a level. Weight in a distant band can pull a mark far out, and the centre too.", "The shares of the highest filled and the lowest empty state are means over any states that are degenerate with them. Those within 0.3 eV can differ, since a flatter band nearby can outweigh that state.", "The rest of the states lies in shells that aren't named, such as most elements' outer s, or in no orbital, as between the atoms.", "The remaining notes are on the crystal's structure and ground state.", "In a crystal of molecules, the gap in r²SCAN+rVV10 was typically 35 to 45% narrower than by G₀W₀ in our tests."], "values": {"filled_shells": {"C 2p": {"electrons_per_atom": 3.0, "centre_eV": -4.34, "lower_mark_eV": -7.7, "upper_mark_eV": -1.9}, "H 1s": {"electrons_per_atom": 0.7, "centre_eV": -4.61, "lower_mark_eV": -8.6, "upper_mark_eV": -2.5}, "P 3p": {"electrons_per_atom": 2.1, "centre_eV": -5.32, "lower_mark_eV": -8.8, "upper_mark_eV": -2.5}, "O 2p": {"electrons_per_atom": 4.8, "centre_eV": -3.99, "lower_mark_eV": -8.4, "upper_mark_eV": -1.0}}, "shares_within_0.3_eV_of_the_valence_band_top_percent": {"C 2p": 61, "O 2p": 29, "H 1s": 5, "P 3p": 1, "the rest": 4}, "shares_within_0.3_eV_of_the_conduction_band_bottom_percent": {"C 2p": 61, "H 1s": 10, "P 3p": 9, "O 2p": 6, "the rest": 15}, "shares_of_the_highest_filled_state_percent": {"C 2p": 61, "O 2p": 30, "H 1s": 4, "P 3p": 1, "the rest": 4}, "shares_of_the_lowest_empty_state_percent": {"C 2p": 56, "P 3p": 12, "H 1s": 10, "O 2p": 5, "the rest": 17}}, "structure": {"cell": {"a": 6.077, "b": 8.42, "c": 11.71, "alpha": 78.86, "beta": 86.05, "gamma": 80.18}, "sites": [["C", "2i", 0.0103, 0.0931, 0.1339], ["C", "2i", -0.0005, 0.7758, 0.3724], ["C", "2i", 0.0463, 0.8626, 0.6618], ["C", "2i", 0.1105, 0.0467, 0.255], ["C", "2i", 0.1387, 0.8632, 0.299], ["C", "2i", 0.2146, 0.6074, 0.135], ["C", "2i", 0.3382, 0.1035, 0.2503], ["C", "2i", 0.3511, 0.7376, 0.2906], ["C", "2i", 0.4036, 0.4904, 0.7838], ["C", "2i", 0.4157, 0.659, 0.1809], ["C", "2i", 0.4824, 0.2212, 0.915], ["H", "2i", 0.0132, 0.1022, 0.4267], ["H", "2i", 0.0089, 0.7739, 0.8948], ["H", "2i", 0.0482, 0.7309, 0.6889], ["H", "2i", 0.1155, 0.0362, 0.0689], ["H", "2i", 0.0849, 0.7129, 0.1087], ["H", "2i", 0.1548, 0.9429, 0.8634], ["H", "2i", 0.1409, 0.5188, 0.2007], ["H", "2i", 0.2164, 0.888, 0.661], ["H", "2i", 0.2335, 0.2756, 0.5206], ["H", "2i", 0.2661, 0.5503, 0.059], ["H", "2i", 0.2615, 0.4541, 0.7485], ["H", "2i", 0.3052, 0.6385, 0.5152], ["H", "2i", 0.3173, 0.2363, 0.2217], ["H", "2i", 0.3415, 0.546, 0.8593], ["H", "2i", 0.3374, 0.183, 0.8839], ["H", "2i", 0.4096, 0.0741, 0.3364], ["H", "2i", 0.3981, 0.8884, 0.0539], ["H", "2i", 0.4573, 0.0465, 0.1902], ["H", "2i", 0.4259, 0.2802, 0.9896], ["H", "2i", 0.4674, 0.5841, 0.7183], ["H", "2i", 0.4998, 0.7776, 0.316], ["P", "2i", 0.2201, 0.6099, 0.4128], ["O", "2i", 0.2077, 0.1841, 0.5865], ["O", "2i", 0.2117, 0.4308, 0.4206]], "relaxed_in": "r²SCAN+rVV10", "starting_structure": "a measured one from the Crystallography Open Database"}, "ground_state": {"method": "r²SCAN+rVV10", "program": "our DFT code", "energy_above_hull_meV_per_atom": 126, "magnetic_order": "none"}, "notes_on_the_results": {"notes": ["The remaining notes are on the crystal's structure and ground state.", "Its volume ends 6% smaller than in the measured structure from which it began. The calculation leaves out thermal and zero-point expansion."]}, "run_times": {"this_property": ["Our DFT code, r²SCAN+rVV10 single point with density of states (70 atoms, 45 k-points, 350-point k-mesh for the density of states): 1.7 min on 16 vCPUs (AMD EPYC)."]}}